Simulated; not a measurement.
{"formula": "Mn4(PO4)3", "space_group": "P-1", "property": "band gap", "method": {"name": "HSE06, without phonons or spin–orbit coupling", "program": "dft", "known_error": "In our tests on 44 magnetic insulators of 3d metals, HSE06 missed the measured gap, mostly an edge of absorption, by 0.7 eV on average, and was usually too wide."}, "notes": ["Whether the gap is direct is judged in the zone of the magnetic cell, which is twice as large as the crystal's primitive cell and folds its bands.", "The remaining notes are on the crystal's structure and ground state.", "r²SCAN+U can choose the wrong magnetic order, or give one to a crystal that really has none."], "structure": {"cell": {"a": 7.646, "b": 8.147, "c": 9.602, "alpha": 109.64, "beta": 113.73, "gamma": 93.24}, "sites": [["Mn", "2i", 0.0301, 0.2991, 0.4531], ["Mn", "2i", 0.2682, 0.4145, 0.9186], ["Mn", "2i", 0.287, 0.0399, 0.9281], ["Mn", "2i", 0.3082, 0.1149, 0.2952], ["P", "2i", 0.0193, 0.757, 0.9418], ["P", "2i", 0.2932, 0.0366, 0.6021], ["P", "2i", 0.4061, 0.642, 0.752], ["O", "2i", 0.0744, 0.214, 0.2275], ["O", "2i", 0.0911, 0.5878, 0.9104], ["O", "2i", 0.1306, 0.241, -0.01], ["O", "2i", 0.1509, 0.8574, 0.5137], ["O", "2i", 0.1892, 0.5559, 0.6257], ["O", "2i", 0.1877, 0.9259, 0.0595], ["O", "2i", 0.2506, 0.1439, 0.4885], ["O", "2i", 0.2734, 0.1514, 0.7584], ["O", "2i", 0.4228, 0.8321, 0.8728], ["O", "2i", 0.4742, 0.5273, 0.8548], ["O", "2i", 0.4675, 0.3371, 0.3323], ["O", "2i", 0.4936, 0.9822, 0.3491]], "relaxed_in": "r²SCAN+U (U = 1.7 eV on Mn)", "starting_structure": "a calculated one from the Materials Project"}, "values": {"band_gap_eV": 1.99, "gap_type": "direct", "least_direct_gap_eV": 1.99, "sizes_of_the_largest_moments_within_atomic_spheres_μB": {"Mn": 4.15}}, "ground_state": {"method": "r²SCAN+U", "program": "dft", "energy_above_hull_meV_per_atom": 36, "band_gap_eV": 0.75, "magnetic_order": "antiferromagnetic"}, "notes_on_the_results": {"notes": ["The remaining notes are on the crystal's structure and ground state.", "Another structure of this formula, one from the Materials Project in space group Cc, lies 23 meV per atom below the crystal."]}, "run_times": {"this_property": ["HSE06 single point with band energies (76 atoms, 6 k-points, bands at 1 k-point, spin-polarised): 71 s on 32 vCPUs (Intel Xeon)."]}}